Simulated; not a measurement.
{"formula": "MgCd2MnTe4", "space_group": "Pmm2", "property": "altermagnetism and spin splitting", "method": {"name": "r²SCAN+rVV10", "program": "dft", "known_error": "Its classing of a given order agreed with a second analysis for all 137 antiferromagnets in our tests, so it is as sure as the calculated order and structure."}, "notes": ["In the calculated order, spins are opposed in all of the Mn–Mn pairs at 4.56 Å and in none at 6.42 Å. The real crystal's pattern can be another.", "The values leave out spin–orbit coupling.", "The remaining notes are on the crystal's structure and ground state.", "Without a U, the gap in r²SCAN+rVV10 of a compound with moments on an open d shell can be several times too narrow.", "With spin–orbit coupling a gap in r²SCAN+rVV10 is usually too narrow, so it needn't be nearer the real one than the gap without.", "r²SCAN+rVV10 can choose the wrong magnetic order, or give one to a crystal that really has none."], "values": {"is_altermagnet": false, "largest_spin_moment_within_a_sphere_μB": 4.37}, "structure": {"cell": {"a": 4.556, "b": 9.121, "c": 6.42}, "sites": [["Mg", "1a", 0, 0, 0], ["Cd", "2h", 0.5, 0.253, 0.4998], ["Mn", "1b", 0, 0.5, 0.9986], ["Te", "1c", 0.5, 0, 0.7526], ["Te", "1d", 0.5, 0.5, 0.7651], ["Te", "2g", 0, 0.2546, 0.2403]], "relaxed_in": "r²SCAN+rVV10", "starting_structure": "a calculated one, made by putting other elements into a structure from the Materials Project or the Crystallography Open Database and relaxing it with the learned potential PET-OMat"}, "ground_state": {"method": "r²SCAN+rVV10", "program": "dft", "energy_above_hull_meV_per_atom": 11, "magnetic_order": "antiferromagnetic"}, "notes_on_the_results": {"notes": ["It isn't an altermagnet, since a translation takes one spin's atoms to the other's, which makes the two spins' bands the same at every k-point. None of the orders that were searched is one."]}}